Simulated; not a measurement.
{"formula": "BiCrBO5", "space_group": "C2/c", "property": "relaxed structure and formation energy", "method": {"name": "r²SCAN+U (U = 1 eV on Cr)", "program": "dft", "known_error": "On oxides and halides with a U in our tests, it missed measured formation enthalpies by 0.03 eV per atom and volumes by 1% on average. Its competing phases and elements may have used any of our builds. Put on one zero, their energies agreed within 0.13 meV per atom in nine of ten, but about one magnetic run in fifty ended in another state."}, "notes": ["A learned potential took the relaxation's first steps, and DFT finished it. No distortion of lower symmetry was looked for, except any that an order of spins or orbitals brings, so the crystal may be unstable against one.", "The values with spin–orbit coupling rest on a further run, with no atom moved and the spins started along c. All the others leave it out. In our tests on four compounds of Pb, formation energies lay 0.12 eV per atom below measured enthalpies on average without the coupling, and 0.03 below with it.", "The hull is built from a list of measured and predicted phases of these elements, in the same method. Most of those were relaxed by a learned potential and then loosely by DFT, which in a few left the potential's cell as it was.", "The energies of the metals with a U, and of O₂, F₂ and Cl₂, each have a shift that is fitted to measured formation enthalpies.", "The states at the Fermi level are averaged over about 0.1 eV.", "A label such as O1 counts that element's sites, in the structure's order.", "Our list of phases has no other structure of this formula, so none was compared.", "r²SCAN+U can choose the wrong magnetic order, or give one to a crystal that really has none."], "caution": "Some of these results are doubtful; see the notes after them.", "values": {"formation_energy_eV_per_atom": -1.992, "energy_above_hull_meV_per_atom": 101, "band_gap_eV": 0.0, "states_at_fermi_level_per_eV_per_atom": 0.17, "unenhanced_sommerfeld_coefficient_mJ_per_K2_per_mol_of_atoms": 0.39, "density_g_per_cm3": 7.07, "volume_Å3_per_atom": 10.32, "magnetic_order": "ferromagnetic", "kind_of_order_is_decided_in_this_method": true, "net_moment_μB_per_formula_unit": 2.0, "formation_energy_with_spin_orbit_eV_per_atom": -1.927, "band_gap_with_spin_orbit_eV": 0.0, "states_at_fermi_level_with_spin_orbit_per_eV_per_atom": 0.17, "dimensions_of_bonding": 3, "is_polar": false, "nearest_neighbours_Å": {"B–O": 1.49, "Cr–O": 1.78, "Bi–O": 2.3}, "neighbours": {"Bi": "9 O (7 at 2.30 to 2.56 and 2 at 2.98 Å) [2 more O at 3.48 Å]", "Cr": "6 O (2 at 1.78, 2 at 1.99 and 2 at 2.01 Å) [CrO₆ octahedron, uneven bonds]", "B": "4 O (2 at 1.49 and 2 at 1.51 Å)", "O1": "2 Cr at 1.78 Å (141° apart) and 1 Bi at 2.30 Å", "O2": "1 B at 1.49 Å, 1 Cr at 1.99 Å (B–O–Cr 128°) and 2 Bi at 2.41 and 2.56 Å", "O3": "1 B at 1.51 Å, 1 Cr at 2.01 Å (B–O–Cr 143°) and 2 Bi at 2.30 and 2.98 Å"}, "shortest_distances_of_other_pairs_Å": {"Bi–B": 2.87, "Bi–Cr": 3.24, "Cr–Cr": 3.36, "Bi–Bi": 3.95}, "lowest_mixture_of_other_formulas": [{"formula": "Bi6Cr2O15", "space_group": "Ccc2", "share_of_atoms": 0.411, "formation_energy_eV_per_atom": -1.566, "structure_is_from": "the Materials Project"}, {"formula": "CrBO3", "space_group": "R-3c", "share_of_atoms": 0.357, "formation_energy_eV_per_atom": -2.55, "structure_is_from": "the Materials Project"}, {"formula": "BiB3O6", "space_group": "Pca2_1", "share_of_atoms": 0.179, "formation_energy_eV_per_atom": -2.396, "structure_is_from": "the Materials Project"}, {"formula": "CrO2", "space_group": "P4_2/mnm", "share_of_atoms": 0.054, "formation_energy_eV_per_atom": -2.077, "structure_is_from": "the Materials Project"}], "energy_above_that_mixture_meV_per_atom": 101}, "structure": {"cell": {"a": 6.327, "b": 8.42, "c": 6.712, "beta": 112.48}, "sites": [["Bi", "4e", 0, 0.3434, 0.25], ["Cr", "4a", 0, 0, 0], ["B", "4e", 0, 0.6847, 0.25], ["O", "4e", 0, 0.0704, 0.25], ["O", "8f", 0.0969, 0.216, 0.6215], ["O", "8f", 0.1746, 0.4242, 0.908]], "relaxed_in": "r²SCAN+U (U = 1 eV on Cr)", "before_relaxation": {"source": "a calculated one from the Alexandria database", "space_group": "C2/c", "cell": {"a": 6.387, "b": 8.539, "c": 6.81, "beta": 112.44}, "sites": [["Bi", "4e", 0, 0.343, 0.25], ["Cr", "4a", 0, 0, 0], ["B", "4e", 0, 0.683, 0.25], ["O", "4e", 0, 0.0742, 0.25], ["O", "8f", 0.0982, 0.2181, 0.6229], ["O", "8f", 0.1721, 0.4245, 0.9083]]}}, "notes_on_the_results": {"notes": ["Through its 9 O, Bi shares edges with 4 Bi, 4 Cr and 3 B, and corners with 2 Cr and 2 B. Through its 6 O, Cr shares edges with 4 Bi, and corners with 2 Bi, 2 Cr (Cr–O–Cr 141°) and 4 B. Through its 4 O, B shares edges with 3 Bi, and corners with 2 Bi and 4 Cr.", "The formation energy is relative to rhombohedral Bi, Cr's fitted energy, α-rhombohedral B and O₂'s fitted energy.", "Occupations of the d shells' natural orbitals, out of 1 for each spin, with U = 1 eV on Cr: Cr, majority 0.97, 0.84, 0.74, 0.38, 0.34 and minority 0.31, 0.26, 0.16, 0.14, 0.11.", "The electrons with a U may settle in several states, and this is the lowest that a search found in this cell.", "It has no gap, as the valence and conduction bands overlap, by at least 0.39 eV.", "With spin–orbit coupling it has no gap, as the valence and conduction bands, of both spins together, overlap by at least 0.36 eV. Without it there is none, as they overlap by at least 0.39 eV. The two overlaps come from different k-points, so a change in them needn't all be the coupling's.", "The crystal comes out as a metal with its U, which suits insulators: a U favours moments, and an order of charges or orbitals that would open a gap can be missed."]}, "run_times": {"relaxation_and_ground_state": ["The learned potential PET-OMat, first guess at the structure, which DFT may not use (16 atoms): 7 s on 4 vCPUs (Intel Xeon).", "r²SCAN+U single point, 13 runs (16 atoms): from 7 s (36 k-points, spin-polarised, light settings) to 40 s (63 k-points, spin-polarised) on 4 vCPUs (Intel Xeon), summing to 4.7 min.", "r²SCAN+U single point, 25 runs (spin-polarised): from 6 s (16 atoms, 180 k-points, light settings) to 3.0 min (64 atoms, 192 k-points) on 16 vCPUs (AMD EPYC), summing to 12 min.", "r²SCAN+U search for the lowest filling of the orbitals, 2 runs (16 atoms, 18 k-points, spin-polarised, light settings): 10 to 33 s each on 4 vCPUs (Intel Xeon).", "r²SCAN+U relaxation, 5 runs (spin-polarised): from 28 s (16 atoms, 245 k-points, 7 steps) to 5.2 min (64 atoms, 70 k-points, 13 steps) on 16 vCPUs (AMD EPYC), summing to 11 min.", "r²SCAN+U single point with band energies, 4 runs (16 atoms, 768 k-points, spin-polarised): from 32 s (bands at 20 k-points) to 53 s (bands at 375 k-points) on 16 vCPUs (AMD EPYC), summing to 2.5 min.", "r²SCAN+U single point with density of states (16 atoms, 135 k-points, 1,080-point k-mesh for the density of states, spin-polarised): 19 s on 16 vCPUs (AMD EPYC).", "r²SCAN+U+SOC single point with density of states (16 atoms, 135 k-points, 1,080-point k-mesh for the density of states): 72 s on 16 vCPUs (AMD EPYC).", "r²SCAN+U+SOC single point with band energies (16 atoms, 135 k-points, bands at 19 k-points): 29 s on 16 vCPUs (AMD EPYC).", "Together these used 7.6 vCPU-hours."]}}